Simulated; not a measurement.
{"formula": "Ca3Cu2O5", "space_group": "Immm", "property": "core-level binding energy in X-ray photoemission", "of": {"line": "Ca 2p3/2"}, "method": {"name": "HSE06 without the valence electrons' spin–orbit coupling, with a core electron taken out of one atom in a supercell of 80 atoms, and the valence electrons relaxed (ΔSCF)", "program": "dft", "known_error": "In our tests without moments, this calculation in HSE06 missed 25 measured lines of B to Ti by 0.45 eV on average, mostly on the low side."}, "notes": ["The spins were started in the crystal's antiferromagnetic order.", "Counted from the valence band's top, an energy tells as much of that top as of the atom's charge, and a spectrum that is counted from the Fermi level would lie higher.", "The sites of Ca are numbered as the structure lists them, and a value without a site is the mean over its atoms.", "The energies are the calculation's own, with no measured line to set their scale. In the supercell, the DFT code's search for a lower state of the electrons was off. Satellites, vibrations and surfaces are left out.", "The remaining notes are on the crystal's structure and ground state.", "r²SCAN can choose the wrong magnetic order, or give one to a crystal that really has none."], "caution": "The crystal's structure or ground state is in some doubt; see the notes after the results.", "values": {"binding_energy_from_the_valence_band_top_eV": 343.23, "binding_energy_from_the_valence_band_top_by_site_eV": {"Ca1": 343.43, "Ca2": 343.13}, "counted_from": "the valence band's top"}, "structure": {"cell": {"a": 3.215, "b": 3.801, "c": 19.801}, "sites": [["Ca", "2a", 0, 0, 0], ["Ca", "4i", 0, 0, 0.188], ["Cu", "4i", 0, 0, 0.4024], ["O", "2c", 0.5, 0.5, 0], ["O", "4i", 0, 0, 0.3046], ["O", "4j", 0.5, 0, 0.0961]], "relaxed_in": "r²SCAN", "starting_structure": "a calculated one, made by putting other elements into a structure from the Materials Project or the Crystallography Open Database and relaxing it with the learned potential PET-OMat"}, "ground_state": {"method": "r²SCAN", "program": "dft", "energy_above_hull_meV_per_atom": 4, "magnetic_order": "antiferromagnetic"}, "notes_on_the_results": {"notes": ["The same calculation in plain r²SCAN gives a mean of 346.70 eV. Part of that difference is the core's own, and alike in all of the element's crystals.", "The hole leaves the supercell charged. The DFT code adds 0.32 eV for its periodic images, with the electrons' permittivity of 4.0 to 10.0 that it gives in PBEsol+U.", "The remaining notes are on the crystal's structure and ground state.", "Without a U, the gap in r²SCAN of a compound with moments on an open d shell can be several times too narrow."]}, "run_times": {"this_property": ["HSE06 single point (20 atoms, 32 k-points, spin-polarised): 72 s on 16 vCPUs (AMD EPYC).", "PBEsol+U DFPT permittivity and Born charges with their ground state (20 atoms, 162 k-points, further k-points of its own for the field's response, spin-polarised): 4.2 min on 16 vCPUs (AMD EPYC).", "pydefect, image-charge correction: 2 s on 4 vCPUs (Intel Xeon).", "HSE06 ΔSCF core-level binding energy from a ground state and a core-hole run, 2 runs (80 atoms, 8 k-points, spin-polarised): 67 to 95 min each on 32 vCPUs (Intel Xeon).", "r²SCAN single point (20 atoms, 32 k-points, spin-polarised): 25 s on 4 vCPUs (AMD EPYC).", "r²SCAN ΔSCF core-level binding energy from a ground state and a core-hole run, 2 runs (80 atoms, 8 k-points, spin-polarised): 4.1 to 4.4 min each on 16 vCPUs (AMD EPYC).", "Together these used 90 vCPU-hours."]}}